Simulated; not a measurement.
{"formula": "Bi2Te3", "space_group": "R-3m", "property": "the gap and the moments in HISS, a hybrid with two range separations", "method": {"name": "a middle-range hybrid, starting from the crystal as relaxed in r²SCAN+rVV10", "program": "dft", "run_in": "HISS", "in_general": "HISS has exact exchange only at middle range (Lucero et al., 2012). Spin–orbit coupling and zero-point motion are left out. Allowing for those, in our tests it usually beat HSE06 in main-group semiconductors above 1.5 eV (tetrahedral ones mostly within 0.3), copper and silver halides, and wide-gap ionic crystals, though there it stays too narrow. Narrower gaps were too wide, and transition-metal oxides' by up to 3 eV. The DFT code gives the levels and the moments, and our own scripts find the band edges among them.", "caveats": ["Spin–orbit coupling, which is left out, may narrow or close this gap. In our tests on 266 insulators with bismuth, pooled over methods from PBE and r²SCAN to hybrids and G₀W₀, it took 0.45 eV off the gap in the median, and up to 1.7.", "The authors of HISS fitted its three parameters partly to the band gaps of a small set of solids, and this crystal may have been among them."]}, "notes": ["The DFT code calculated the crystal as relaxed in r²SCAN+rVV10, with no atom moved, in HISS, which has exact exchange only at middle range, on PBE: at most 36%, where two electrons are 0.8 Å apart, and none where they meet or are far apart."], "values": {"band_gap_by_HISS_in_eV": 1.0, "excess_of_the_least_direct_gap_over_the_band_gap_by_HISS_in_eV": 0}, "structure": {"cell": {"a": 4.393, "c": 31.47}, "sites": [["Bi", "6c", 0, 0, 0.3982], ["Te", "3a", 0, 0, 0], ["Te", "6c", 0, 0, 0.2141]], "relaxed_in": "r²SCAN+rVV10", "starting_structure": "a measured one from the Crystallography Open Database"}, "notes_on_the_results": {"notes": ["Band gap (HISS): 1.00 eV, direct, at Γ. Spin–orbit coupling, which is left out, may narrow or close this gap. In our tests on 266 insulators with bismuth, pooled over methods from PBE and r²SCAN to hybrids and G₀W₀, it took 0.45 eV off the gap in the median, and up to 1.7. r²SCAN+rVV10's own gap is 0.70 eV, and direct."]}, "run_times": {"this_calculation": ["HISS single point with band energies (5 atoms, 100 k-points, bands at 6 k-points): 55 s on 16 vCPUs (AMD EPYC)."]}}